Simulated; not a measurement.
{"material": "amorphous SiO₂/largely crystalline HfO₂ with an oxide layer of 75% Pb and 25% Sm", "family": "dipole layers between amorphous silica and largely crystalline hafnia", "design": {"dopant": "Pb", "codopant": "Sm", "share": 25}, "added_cations_1e14_per_cm2": {"Pb": 5.44, "Sm": 1.81}, "method": "Learned potentials made this structure. NEP89 quenched the two films, and PET-MAD relaxed them, and then, with every mass set to 25 u, melted the middle of the stack at 5000 K, held it at 3200 K for 4.5 ps, cooled it to 1400 K in 9 ps and then to 100 K, and relaxed it. r²SCAN in our DFT code at 500 eV (PAW, Γ point, dipole correction) then relaxed it for up to 12 steps, towards 0.12 eV/Å. Atoms tagged 0 stayed where the potentials put them, and those tagged 2 moved as one body. The undoped stacks' and crystalline oxides' values were calculated beforehand in our DFT code, with the same PAW files. A threshold shift is the vacuum step of a blank, which is the same stack with a layer of HfO₂, less this stack's. The learned potential is poor for open 4f shells, so it melted Y in place of Sm, and only the DFT relaxation tells the two apart. There Sm is trivalent, with its 4f electrons held in the core, so their levels are left out of the gap.", "check_against_measurements": "This method missed its check: for six elements, differences between mean shifts were 0.32 V off, where 0.25 was allowed and predicting no change gives 0.44. That supports a large change's direction, and not its size. The other quantities are unchecked. No measured shift was compared for Pb. No measured shift was compared for Sm.", "limits": "There is no silicon channel, gate metal or fixed charge, and the layer was put at the interface by hand. The potentials have no explicit long-range electrostatics. PET-MAD's energies favour large dipoles more than r²SCAN's do, so it probably exaggerates differences between layers. The slab's free faces can set its gap. The melt's height is fixed by an assumed volume for each oxide, which the added thickness mostly repeats.", "note": "This is one small glass. Its step scatters from glass to glass by 0.6 to 1.2 V, depending on the layer, so only the mean of many is a prediction. A state's shares are as our DFT code divides it among the atoms, and another division would give other shares.", "caution": "Some of these results are doubtful; see the notes after them.", "zero_of_the_shifts": "The blank only adds HfO₂ to HfO₂, which should shift nothing, yet its vacuum step lies 0.26 ± 0.05 V from that of the stack with no layer, for an unknown cause. So the zero of these shifts is unsure by about that much, and those from the blank were mostly more negative than the measured ones.", "threshold_shift_of_all_cells_V": {"mean": -0.701, "standard_error": 0.072, "cells": 126, "mean_from_the_stack_with_no_layer": -0.436}, "r2SCAN": {"vacuum_step_hafnia_less_silica_eV": -1.448, "slab_gap_eV": 3.38, "highest_filled_state_shares": {"Si": 0.02, "O": 0.7, "Hf": 0.01, "Pb": 0.26, "Sm": 0.01}, "lowest_empty_state_shares": {"Si": 0.01, "O": 0.39, "Hf": 0.04, "Pb": 0.55, "Sm": 0.0}, "threshold_shift_V": 0.052, "largest_force_left_eV_per_angstrom": 0.085, "dopants": {"Pb": {"effective_coordination_number": 3.58, "oxygen_bond_angstrom": 2.358, "share_of_its_oxygens_on_Si": 0.35, "share_of_its_oxygens_on_Hf": 0.53}, "Sm": {"effective_coordination_number": 5.98, "oxygen_bond_angstrom": 2.357, "share_of_its_oxygens_on_Si": 0.15, "share_of_its_oxygens_on_Hf": 0.77}}, "Si_O_Si_bridges": 45, "oxygens_on_one_Si": 6, "O_O_bonds": 0}, "structure_from_the_learned_potentials": {"cell_angstrom": [10.5, 10.5, 29.0], "elements": "Si O O Si O O O O O O O O O O Si O O O O Si O Si O Si O O O Si O O Si O Si Si O O O O O Si O O Si Si Si Si Si O O O O O O Si Si O O O Si Si Si Si O O O O O O Si Si O O O O Hf O O Hf Hf O O Hf O O O O O Hf Hf O O Hf Hf O O Hf O O O O O Hf O O O Hf Hf Hf O O Hf O O O Hf O O O O O O O O Hf O Hf Hf Hf Hf O O O O O O O O Hf Hf Hf Hf O O O O Pb Pb O Pb O O O Pb Sm O Pb O O Pb Sm O", "tags": "10011111001101001000000010101101100110010001010000011001001111001111100122122122222111111222112121112121222112121222112211221121211122121222111111111111111111111", "positions_angstrom": [[5.547, 5.164, 9.624], [6.033, 1.217, 6.051], [3.886, 8.082, 8.367], [3.362, 4.338, 11.361], [5.104, 2.827, 14.149], [0.703, 7.03, 11.593], [10.418, 0.527, 9.245], [6.953, 4.476, 10.032], [4.447, 2.524, 7.778], [1.002, 2.716, 5.014], [3.179, 3.06, 12.293], [8.498, 2.846, 11.517], [8.086, 0.843, 7.737], [1.434, 7.896, 9.437], [3.244, 1.565, 8.307], [6.092, 9.52, 7.583], [2.059, 4.909, 10.624], [9.304, 9.105, 7.786], [6.905, 5.936, 5.78], [1.547, 9.244, 5.618], [5.449, 5.414, 8.03], [9.769, 4.477, 8.247], [0.288, 3.91, 7.147], [2.596, 6.413, 5.741], [6.738, 1.795, 9.977], [10.462, 9.365, 5.339], [8.091, 10.082, 10.058], [6.982, 0.121, 6.753], [3.873, 5.567, 12.318], [4.42, 4.12, 10.158], [2.14, 1.703, 5.629], [10.409, 4.538, 12.018], [4.471, 6.993, 11.773], [4.805, 9.402, 8.554], [7.857, 9.764, 5.685], [8.922, 3.242, 8.933], [3.201, 7.989, 11.431], [8.753, 5.523, 7.557], [1.642, 5.239, 5.143], [3.498, 2.767, 13.889], [5.622, 3.816, 5.878], [9.032, 7.354, 5.722], [8.516, 5.862, 5.993], [9.982, 2.954, 12.218], [4.952, 2.414, 6.227], [1.052, 0.819, 10.388], [9.152, 8.893, 6.151], [4.192, 6.049, 5.722], [2.104, 0.169, 5.077], [2.278, 7.878, 5.036], [9.487, 4.816, 5.132], [2.423, 1.509, 9.748], [1.354, 9.851, 11.144], [5.515, 5.344, 6.394], [2.284, 7.912, 8.118], [5.43, 9.816, 10.026], [2.138, 6.531, 7.296], [2.01, 1.713, 7.265], [9.007, 10.4, 8.739], [1.654, 8.243, 10.988], [0.594, 5.508, 10.919], [7.765, 3.07, 10.082], [3.814, 0.082, 8.145], [1.738, 9.137, 7.222], [10.368, 5.361, 9.483], [0.464, 1.891, 11.448], [5.324, 6.58, 10.429], [2.716, 3.961, 14.739], [6.682, 0.253, 10.6], [0.465, 4.179, 5.557], [3.65, 2.209, 5.28], [6.474, 0.3, 12.207], [7.375, 10.055, 23.919], [2.128, 3.044, 23.937], [7.75, 8.294, 19.797], [2.128, 10.048, 23.925], [4.571, 6.54, 23.986], [2.468, 8.429, 19.867], [6.0, 3.044, 22.445], [9.815, 3.047, 23.983], [7.375, 3.051, 23.913], [0.755, 10.049, 22.453], [9.817, 6.551, 23.977], [4.006, 7.891, 18.737], [6.314, 10.041, 20.288], [0.993, 10.011, 20.277], [3.578, 2.816, 20.008], [5.039, 3.237, 18.598], [7.737, 4.838, 19.783], [2.127, 6.551, 23.935], [4.571, 3.038, 23.981], [0.757, 3.05, 22.462], [2.48, 4.607, 19.999], [8.751, 3.044, 19.999], [10.14, 4.798, 22.167], [2.346, 4.683, 16.572], [2.164, 8.296, 21.973], [1.25, 8.316, 18.29], [6.577, 8.409, 18.109], [8.952, 6.534, 20.017], [7.412, 8.298, 21.968], [10.464, 6.51, 18.481], [10.138, 8.3, 22.161], [1.307, 4.662, 18.446], [2.167, 4.801, 21.98], [8.67, 8.299, 23.55], [3.419, 1.291, 23.558], [7.572, 1.275, 19.77], [1.357, 6.541, 20.219], [7.413, 4.806, 21.964], [2.317, 1.253, 19.968], [4.57, 10.041, 23.983], [9.248, 8.221, 18.165], [9.816, 10.049, 23.976], [8.666, 1.299, 23.547], [7.41, 1.299, 21.961], [3.537, 10.21, 19.887], [3.912, 5.938, 16.533], [10.139, 1.302, 22.163], [4.884, 1.292, 22.162], [3.429, 3.032, 17.283], [6.355, 6.567, 20.1], [4.889, 4.795, 22.17], [3.419, 8.29, 23.559], [6.25, 3.13, 20.329], [5.379, 6.538, 18.04], [8.667, 4.798, 23.55], [10.277, 10.077, 18.412], [6.001, 10.044, 22.451], [0.984, 3.025, 20.351], [6.077, 1.481, 18.31], [3.278, 10.253, 16.941], [2.163, 1.303, 21.973], [4.887, 8.292, 22.168], [0.502, 3.184, 16.526], [7.377, 6.55, 23.929], [4.094, 5.165, 19.069], [0.758, 6.549, 22.458], [6.006, 6.545, 22.456], [3.422, 4.792, 23.563], [10.25, 3.004, 18.566], [6.442, 4.67, 18.157], [8.792, 10.058, 19.92], [6.168, 10.118, 15.147], [9.061, 1.32, 18.181], [5.307, 5.573, 14.672], [6.992, 1.551, 14.191], [1.122, 1.332, 18.396], [1.988, 8.551, 16.13], [2.877, 1.344, 14.292], [0.385, 10.148, 16.451], [0.763, 6.129, 16.51], [4.662, 9.825, 13.492], [1.918, 1.345, 16.234], [9.239, 4.81, 18.187], [9.686, 4.414, 15.287], [6.399, 6.743, 16.223], [5.293, 7.595, 13.008], [7.661, 8.527, 15.961], [5.005, 9.987, 18.249], [9.88, 2.717, 13.788]]}, "structure_after_r2SCAN": {"cell_angstrom": [10.5, 10.5, 29.0], "elements": "Si O O Si O O O O O O O O O O Si O O O O Si O Si O Si O O O Si O O Si O Si Si O O O O O Si O O Si Si Si Si Si O O O O O O Si Si O O O Si Si Si Si O O O O O O Si Si O O O O Hf O O Hf Hf O O Hf O O O O O Hf Hf O O Hf Hf O O Hf O O O O O Hf O O O Hf Hf Hf O O Hf O O O Hf O O O O O O O O Hf O Hf Hf Hf Hf O O O O O O O O Hf Hf Hf Hf O O O O Pb Pb O Pb O O O Pb Sm O Pb O O Pb Sm O", "tags": "10011111001101001000000010101101100110010001010000011001001111001111100122122122222111111222112121112121222112121222112211221121211122121222111111111111111111111", "positions_angstrom": [[5.57, 5.156, 9.605], [6.033, 1.217, 6.051], [3.886, 8.082, 8.367], [3.357, 4.284, 11.226], [5.311, 2.554, 13.813], [0.741, 6.989, 11.598], [10.426, 0.509, 9.242], [6.952, 4.45, 10.057], [4.447, 2.524, 7.778], [1.002, 2.716, 5.014], [3.302, 2.914, 12.014], [8.516, 2.834, 11.523], [8.086, 0.843, 7.737], [1.462, 7.874, 9.452], [3.244, 1.565, 8.307], [6.092, 9.52, 7.583], [2.021, 4.832, 10.543], [9.304, 9.105, 7.786], [6.905, 5.936, 5.78], [1.547, 9.244, 5.618], [5.449, 5.414, 8.03], [9.769, 4.477, 8.247], [0.288, 3.91, 7.147], [2.596, 6.413, 5.741], [6.76, 1.76, 10.007], [10.462, 9.365, 5.339], [8.106, 10.041, 10.034], [6.982, 0.121, 6.753], [3.816, 5.476, 12.248], [4.404, 4.126, 10.023], [2.14, 1.703, 5.629], [10.437, 4.506, 12.035], [4.462, 6.91, 11.767], [4.805, 9.402, 8.554], [7.857, 9.764, 5.685], [8.924, 3.236, 8.932], [3.224, 7.961, 11.477], [8.753, 5.523, 7.557], [1.642, 5.239, 5.143], [3.731, 2.467, 13.517], [5.622, 3.816, 5.878], [9.032, 7.354, 5.722], [8.516, 5.862, 5.993], [10.01, 2.916, 12.208], [4.952, 2.414, 6.227], [1.068, 0.788, 10.378], [9.152, 8.893, 6.151], [4.192, 6.049, 5.722], [2.104, 0.169, 5.077], [2.278, 7.878, 5.036], [9.487, 4.816, 5.132], [2.421, 1.486, 9.736], [1.358, 9.82, 11.145], [5.515, 5.344, 6.394], [2.284, 7.912, 8.118], [5.437, 9.804, 10.024], [2.138, 6.531, 7.296], [2.01, 1.713, 7.265], [9.013, 10.397, 8.73], [1.683, 8.217, 11.001], [0.593, 5.474, 10.913], [7.774, 3.046, 10.088], [3.814, 0.082, 8.145], [1.738, 9.137, 7.222], [10.331, 5.368, 9.495], [0.48, 1.867, 11.425], [5.324, 6.554, 10.42], [2.866, 3.477, 14.501], [6.709, 0.202, 10.604], [0.465, 4.179, 5.557], [3.65, 2.209, 5.28], [6.601, 0.168, 12.21], [7.847, 9.864, 23.552], [2.599, 2.853, 23.569], [8.142, 8.111, 19.442], [2.6, 9.858, 23.557], [5.043, 6.35, 23.618], [2.915, 8.272, 19.46], [6.472, 2.853, 22.078], [10.287, 2.857, 23.615], [7.847, 2.86, 23.545], [1.227, 9.858, 22.086], [10.288, 6.36, 23.609], [4.391, 7.688, 18.287], [6.765, 9.848, 19.917], [1.449, 9.831, 19.93], [4.017, 2.641, 19.699], [5.449, 3.051, 18.261], [8.141, 4.642, 19.427], [2.599, 6.36, 23.568], [5.043, 2.848, 23.613], [1.229, 2.859, 22.094], [2.914, 4.414, 19.64], [9.168, 2.856, 19.675], [10.612, 4.608, 21.8], [2.69, 4.426, 16.243], [2.635, 8.106, 21.606], [1.65, 8.138, 17.922], [6.999, 8.152, 17.75], [9.384, 6.341, 19.693], [7.884, 8.107, 21.601], [10.873, 6.328, 18.206], [10.61, 8.109, 21.794], [1.7, 4.504, 18.119], [2.638, 4.61, 21.613], [9.142, 8.108, 23.183], [3.891, 1.1, 23.191], [7.97, 1.07, 19.407], [1.796, 6.37, 19.868], [7.885, 4.616, 21.596], [2.752, 1.08, 19.583], [5.042, 9.85, 23.616], [9.639, 8.016, 17.824], [10.288, 9.858, 23.608], [9.138, 1.108, 23.18], [7.882, 1.109, 21.594], [3.935, 10.062, 19.272], [4.261, 5.655, 16.12], [10.611, 1.111, 21.796], [5.356, 1.101, 21.794], [3.778, 2.828, 17.021], [6.78, 6.366, 19.756], [5.361, 4.604, 21.803], [3.891, 8.1, 23.191], [6.684, 2.953, 19.964], [5.766, 6.335, 17.671], [9.139, 4.608, 23.183], [10.671, 9.871, 18.098], [6.473, 9.854, 22.083], [1.426, 2.829, 19.983], [6.493, 1.334, 17.939], [3.581, 9.922, 16.174], [2.635, 1.113, 21.606], [5.359, 8.102, 21.8], [0.759, 3.039, 16.262], [7.849, 6.359, 23.562], [4.521, 4.99, 18.731], [1.23, 6.359, 22.091], [6.478, 6.354, 22.088], [3.894, 4.601, 23.196], [10.651, 2.792, 18.262], [6.852, 4.479, 17.783], [9.232, 9.854, 19.584], [6.496, 9.94, 15.29], [9.452, 1.121, 17.863], [5.708, 5.368, 14.302], [7.254, 1.402, 14.024], [1.52, 1.105, 18.019], [2.087, 8.238, 15.624], [3.143, 0.99, 13.747], [0.593, 9.907, 16.081], [1.087, 5.919, 16.174], [4.789, 9.647, 13.756], [2.052, 1.144, 15.711], [9.627, 4.622, 17.866], [9.85, 4.418, 15.251], [6.718, 6.572, 15.839], [5.348, 7.369, 13.01], [8.087, 8.299, 15.634], [5.425, 9.824, 17.508], [9.927, 2.605, 13.761]]}, "notes_on_the_results": {"known_limit": "Where our DFT code holds a lanthanide's 4f shell in the core, it uses pslibrary's PAW files with an added f projector. That projector was set by agreement with VASP, so a repeat in VASP isn't wholly independent. "}, "run_times": ["melt and quench of 2 cells with the learned potential PET-MAD, 64 runs (161 atoms): 2,015 to 6,331 s each on 4 vCPUs (AMD EPYC, Intel Xeon).", "r²SCAN relaxation in our DFT code, 127 runs (161 atoms): 126 to 974 s each on 16 vCPUs (AMD EPYC, Intel Xeon).", "HSE06 single point in our DFT code, 4 runs (161 atoms): 677 to 1,255 s each on 16 vCPUs (AMD EPYC, Intel Xeon)."]}